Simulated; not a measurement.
{"formula": "CuFeCrTe4", "space_group": "P4_122", "property": "band gap", "method": {"name": "HSE06, without phonons or spin–orbit coupling", "program": "dft", "known_error": "In our tests HSE06 left no gap in two magnets that are measured to have one of about 1 eV or more."}, "notes": ["The calculation keeps the crystal's symmetry, so it could miss a gap that needs orbitals or charges to order, or atoms to pair.", "The remaining notes are on the crystal's structure and ground state.", "r²SCAN can give a metal moments that are too large, or that the real one lacks, and can choose the wrong order."], "caution": "The crystal's structure or ground state is in some doubt; see the notes after the results.", "structure": {"cell": {"a": 7.867, "c": 11.126}, "sites": [["Cu", "4c", 0.2454, 0.2454, 0.375], ["Fe", "4a", 0, 0.252, 0], ["Cr", "4b", 0.5, 0.2505, 0], ["Te", "8d", 0.0157, 0.2461, 0.7602], ["Te", "8d", 0.2474, 0.4872, 0.995]], "relaxed_in": "r²SCAN", "starting_structure": "a calculated one from the Open Quantum Materials Database"}, "values": {"band_gap_eV": 0.0}, "ground_state": {"method": "r²SCAN", "program": "dft", "energy_above_hull_meV_per_atom": 49, "band_gap_eV": 0.0, "band_gap_with_spin_orbit_eV": 0.0, "magnetic_order": "ferrimagnetic", "kind_of_order_is_decided_in_this_method": false}, "notes_on_the_results": {"notes": ["Neither spin has a gap at the Fermi level in HSE06.", "The remaining notes are on the crystal's structure and ground state.", "The magnetic order is undecided, since the lowest states are too close to rank with confidence.", "In its magnetic order, a distortion strains the crystal by up to 0.2% and shifts atoms by up to 0.02 Å, which is averaged out in the structure that is given."]}, "run_times": {"this_property": ["HSE06 single point with band energies, 2 runs (28 atoms, 12 k-points, bands at 10 k-points, spin-polarised): 7.4 to 13 min each on 32 vCPUs (Intel Xeon).", "PBEsol+U single point, 6 runs (28 atoms, 4 k-points, spin-polarised): 49 to 77 s each on 4 vCPUs (Intel Xeon), summing to 6.8 min.", "PBEsol+U search for the lowest filling of the orbitals (28 atoms, 4 k-points, spin-polarised, light settings): 15 min on 16 vCPUs (Intel Xeon).", "Together these used 15 vCPU-hours."]}}